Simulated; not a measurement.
{"fragment": "TiF4", "formula": "TiF4", "face": "γ-TiAl(110)", "about": "Part of a network of reactions for the thermal atomic layer deposition of TiAl on itself. The slab was cut from the crystal at rev-vdW-DF2's lattice (a = 2.808, c = 4.064 Å), and is 8.4 Å thick, with its lowest 57% of atoms held and Al outermost. Its indices are those of the usual four-atom cell, whose a is √2 times that one. In rev-vdW-DF2 it had the lowest surface energy, by only 1 to 3%, of 8 endings of 5 low-index faces that aren't polar, each in its smallest cell, at chemical potentials midway between those of the film's equilibria with its two neighbouring solids. In rev-vdW-DF2's tests of this slab with Cl, CO and an adatom, a finer k-mesh than the energies' moved an energy of adsorption by up to 0.02 eV (1.3%), a wider cell (where the site was the same) by 0.02 eV (1.4%), and more held layers by 0.09 eV (6.0%), where the percentages are of those energies' mean size. The film is taken to be this form of the crystal, though it may grow in another, or be amorphous. The clean slab has no moment in rev-vdW-DF2, but r²SCAN+rVV10 has a magnetic state that is 5 meV an atom lower, which isn't used.", "method": "Plane-wave PAW DFT. rev-vdW-DF2 made the structures and vibrations, from starts that learned potentials proposed, and r²SCAN+rVV10, optB88-vdW and RPBE are single points on those structures. optB88-vdW is close kin to rev-vdW-DF2, so their agreement shows little, and RPBE has no dispersion, so it binds large fragments too weakly. A star marks what is adsorbed. Each fragment is alone in its cell on a clean face, where a film that grows is crowded and rough. Energies are electronic, with no zero-point energy unless they say so. The slab is Al48Ti36, with its lowest 48 atoms held, in a cell of 1.37 nm² by 25 Å, with a dipole correction. Its k-mesh is 2×2 shifted for structures and 3×3 for energies, which are extrapolated from a Gaussian smearing of 0.2 eV. Each energy had a search for lower electronic states. rev-vdW-DF2's also tested for a magnet, and the other methods have spin only where it found one. Free molecules and solids were relaxed in rev-vdW-DF2 too, in cells and meshes of their own, and each method has one cutoff for them and the slab. Atoms count as bonded within 1.22 times the sum of their covalent radii plus 0.1 Å, and hollows of different stacking aren't told apart. Wavenumbers are with the slab held still, so by the reduced mass the stretch of a bond to one of its atoms is too low, by up to about half where that atom is much the lighter.", "search": "The learned potential PET-MAD relaxed 112 starts, which were made by bringing the free molecule down onto the face, and as that could put its centre on the slab, 72 more that were docked. It then tried 96 changes to the lowest. Another learned potential relaxed 144 more starts. DFT relaxed 2 of the proposed structures.", "known_errors": ["Against 9 binding energies of H, O and small molecules on Ru, Rh and Ir, derived from measurements, the mean absolute error was 0.33 eV (29% of the mean size) in rev-vdW-DF2, 0.49 (43%) in r²SCAN+rVV10, 0.33 (29%) in optB88-vdW and 0.29 (25%) in RPBE. In rev-vdW-DF2, all of them were too strong. RPBE's error is mostly that of NH₃ and two alkanes, which it binds too weakly or not at all. In rev-vdW-DF2, 7 differences between them of over 0.2 eV (0.61 on average) were 25% off, and 100% had the right sign. So rev-vdW-DF2 missed our pass mark (0.2 eV and 25%, with differences under 50% off and 85% right in sign). Trends between faces are barely tested. No measured case had a halogen, a precursor or a large ligand, or was on Mo or a compound.", "In all 26 whole reactions that were checked against tabulated enthalpies (of metal halides, carbonyls and RuO₄), all four methods put the way from the gaseous precursor to the film too far uphill, by a mean 1.6 to 1.9 eV a molecule (47% to 57% of the mean size). Their spread doesn't show this error, and how it's shared among the steps is unknown.", "A random 75 early fragments were searched again, about three times as hard and from another seed. In rev-vdW-DF2 that found a state over 0.1 eV lower (3% of a mean formation energy) in 6 of them, by at most 0.8 eV. The larger ones among them had had about 50 to 65 starts on PET-MAD, where later ones have 112."], "adsorption_energy_eV": {"reaction": "TiF4(g) → TiF4*", "rev-vdW-DF2": -2.5, "r²SCAN+rVV10": -2.9, "optB88-vdW": -2.66, "RPBE": -1.49, "range": "1.41 eV, 59% of their mean size (0.40 eV without RPBE)", "signs": "agree"}, "formation_energy_eV": {"reaction": "Ti(solid) + 4 HF(g) → TiF4* + 2 H2(g)", "rev-vdW-DF2": -8.21, "r²SCAN+rVV10": -8.84, "optB88-vdW": -8.64, "RPBE": -7.18, "range": "1.66 eV, 20% of their mean size (0.63 eV without RPBE)", "signs": "agree"}, "desorption": {"about": "Whole, by detailed balance with an ideal gas, assuming that every collision sticks with no barrier, on 15 sites a nm². It may react sooner. The adsorbate's atoms vibrate harmonically on a rigid slab, with imaginary modes and those under 50 cm⁻¹ raised to that, which understates the entropy of what is loosely bound.", "°C": [200, 300, 400], "rev-vdW-DF2_zero_point_change_on_adsorbing_eV": 0.01, "free_energy_of_adsorption_at_10_Pa_eV": {"rev-vdW-DF2": [-1.14, -0.87, -0.59], "r²SCAN+rVV10": [-1.53, -1.26, -0.99], "optB88-vdW": [-1.29, -1.02, -0.75], "RPBE": [-0.13, 0.15, 0.42]}, "log10_rate_constant_per_s": {"rev-vdW-DF2": [-8.3, -3.8, -0.7], "r²SCAN+rVV10": [-12.5, -7.2, -3.6], "optB88-vdW": [-9.9, -5.1, -1.8], "RPBE": [2.5, 5.1, 6.9], "range": [15.0, 12.3, 10.5], "range_without_RPBE": [4.2, 3.4, 2.9]}}, "in_rev-vdW-DF2": {"bonded": "Ti to 4 Al and 1 Ti; F to 1 Al (×4)", "bonds_to_the_slab_Å": {"Ti1–Ti(s)": [2.66], "Ti1–Al(s)": [2.83, 2.83, 2.83, 2.83], "F2–Al(s)": [1.86], "F3–Al(s)": [1.86], "F4–Al(s)": [1.86], "F5–Al(s)": [1.86]}, "own_bonds_Å": {"Ti1–F2": 2.0, "Ti1–F3": 2.0, "Ti1–F4": 2.0, "Ti1–F5": 2.0}, "bader_charge_e": -2.13, "bader_charges_e": {"Ti1": 1.27, "F2": -0.85, "F3": -0.85, "F4": -0.85, "F5": -0.85}, "work_function_eV": {"clean": 4.29, "with_it": 4.55}, "d_band_centre_of_the_bonded_atoms_when_clean_eV": 1.13, "largest_move_of_a_slab_atom_Å": 0.14, "wavenumbers_cm-1": "119 121 140 178 206 226 229 281 315 320 339 398 443 454 471", "poses_and_their_eV_above_it_on_the_structures_mesh": [["Ti to 4 Al and 1 Ti; F to 1 Al (×4)", 0.0], ["Ti to 2 Al and 2 Ti; F to 1 Al (×2)", 1.17]], "structure_Å": "Ti1 0.00 0.00 1.43; F2 -1.44 1.32 1.87; F3 1.43 -1.32 1.88; F4 -1.43 -1.32 1.87; F5 1.44 1.32 1.87; Ti(s) 0.00 0.00 -1.24; Al(s) -2.06 -1.45 0.13; Al(s) 2.06 -1.45 0.13; Al(s) -2.06 1.45 0.13; Al(s) 2.06 1.45 0.13"}, "run_times": ["a search for a fragment's poses with the learned potential PET-MAD (89 atoms): 943 s on 16 vCPUs (AMD EPYC).", "relaxations with a learned potential, and not DFT (89 atoms): 14 s on one shared H100.", "rev-vdW-DF2 relaxation of a slab, 3 runs (84 to 89 atoms): 24 to 119 s each on 16 vCPUs (AMD EPYC, Intel Xeon).", "rev-vdW-DF2 single point on a slab, with a search for lower electronic states, 3 runs (84 to 89 atoms): 22 to 260 s each on 16 vCPUs (AMD EPYC).", "r²SCAN+rVV10 single point on a slab, with a search for lower electronic states, 2 runs (84 to 89 atoms): 85 to 380 s each on 16 vCPUs (AMD EPYC).", "optB88-vdW single point on a slab, with a search for lower electronic states, 2 runs (84 to 89 atoms): 35 to 149 s each on 16 vCPUs (AMD EPYC, Intel Xeon).", "RPBE single point on a slab, with a search for lower electronic states, 2 runs (84 to 89 atoms): 26 to 32 s each on 16 vCPUs (AMD EPYC).", "rev-vdW-DF2 force constants of an adsorbate by finite differences in the DFT code (89 atoms): 685 s on 16 vCPUs (Intel Xeon)."]}